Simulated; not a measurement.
{"formula": "K2MnCl2F2", "space_group": "I4/mmm", "property": "orbital make-up of the electronic states", "method": {"name": "r²SCAN+U (U = 1.7 eV on Mn), with Löwdin's projections of the states", "program": "our DFT code", "known_error": "In our tests on eleven compounds of Cr to Ni, VASP's U, which acts on other orbitals than our DFT code's, gave the d states 1 to 9 points more of the valence edge, in one made the lowest empty state another band's, and moved the d states' centre up by up to 0.4 eV and the anion's p down by up to 0.6 in the five where those were compared, while another choice of orbitals often changes a share by 10 to 60% of itself."}, "notes": ["Our DFT code projects the states on free atoms' orbitals, made orthogonal by Löwdin's method, and our own script averages over energy, so counts and shares are approximate.", "A shell's centre is the mean energy of the middle 80% of its filled states, over all its element's atoms, and its marks are the means around their 10% and 90% points. Its count includes its share of the bonds, so a formally empty shell has one too.", "What a shell has below the lowest energy that is counted, as in the 2s bands of N, O and F, is left out, so its count can be short.", "Energies are from the valence-band top, and states are counted down to −12 eV, or −17 for K 3p. A shell may have gaps between its marks, so its centre is a mean and needn't be a level. Weight in a distant band can pull a mark far out, and the centre too.", "The U lowers the filled states of the shell that it acts on and raises the empty ones, so these figures depend on its size.", "The shares of the highest filled and the lowest empty state are means over any states that are degenerate with them. Those within 0.3 eV can differ, since a flatter band nearby can outweigh that state.", "The remaining notes are on the crystal's structure and ground state.", "In our tests on five chlorides and bromides, the gap in r²SCAN with a U was up to 1.5 eV too narrow. We have tested no fluoride, whose gap may be several eV too narrow.", "r²SCAN+U can choose the wrong magnetic order, or give one to a crystal that really has none."], "caution": "Some of these results are doubtful; see the notes after them.", "structure": {"cell": {"a": 4.322, "c": 15.424}, "sites": [["K", "4e", 0, 0, 0.3717], ["Mn", "2a", 0, 0, 0], ["Cl", "4e", 0, 0, 0.163], ["F", "4c", 0, 0.5, 0]], "relaxed_in": "r²SCAN+U (U = 1.7 eV on Mn)", "starting_structure": "a calculated one from the Alexandria database"}, "values": {"filled_shells": {"K 3p": {"electrons_per_atom": 6.0, "centre_eV": -11.91, "lower_mark_eV": -12.0, "upper_mark_eV": -11.8}, "Mn 3d": {"electrons_per_atom": 5.2, "centre_eV": -2.02, "lower_mark_eV": -4.4, "upper_mark_eV": -0.3}, "Cl 3p": {"electrons_per_atom": 5.7, "centre_eV": -1.88, "lower_mark_eV": -3.0, "upper_mark_eV": -1.2}, "F 2p": {"electrons_per_atom": 5.8, "centre_eV": -3.77, "lower_mark_eV": -5.0, "upper_mark_eV": -2.1}}, "shares_within_0.3_eV_of_the_valence_band_top_percent": {"Mn 3d": 49, "Cl 3p": 38, "F 2p": 9, "the rest": 3}, "shares_within_0.3_eV_of_the_conduction_band_bottom_percent": {"Mn 3d": 5, "Cl 3p": 3, "F 2p": 1, "the rest": 91}, "shares_of_the_highest_filled_state_percent": {"Mn 3d": 46, "Cl 3p": 40, "F 2p": 10, "the rest": 3}, "shares_of_the_lowest_empty_state_percent": {"Mn 3d": 2, "Cl 3p": 2, "the rest": 96}}, "ground_state": {"method": "r²SCAN+U", "program": "our DFT code", "energy_above_hull_meV_per_atom": 0, "magnetic_order": "antiferromagnetic"}, "notes_on_the_results": {"notes": ["The highest energy at which K 3p holds most of the states is −11.73 eV, and the next band begins 6.10 eV above that.", "The rest of the states lies in shells that aren't named, such as most elements' outer s, or in no orbital, as between the atoms. At the conduction-band bottom it is so large that the named shells are a poor description. Most metals' empty p shells aren't projected on, so their neighbours' counts and shares take in part of that weight."]}, "run_times": {"this_property": ["Our DFT code, r²SCAN+U single point with density of states (14 atoms, 100 k-points, 900-point k-mesh for the density of states, spin-polarised): 61 s on 16 vCPUs (Intel Xeon)."]}}